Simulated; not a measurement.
{"formula": "La2Pt3Zn4In", "space_group": "P-4m2", "property": "relaxed structure and formation energy", "method": {"name": "r²SCAN", "program": "our DFT code", "known_error": "On alloys and other crystals with few anions or none in our tests, it missed measured formation enthalpies by 0.05 eV per atom and volumes by 1.5% on average. Its competing phases and elements may have used any of our builds. Put on one zero, their energies agreed within 0.13 meV per atom in nine of ten, but about one magnetic run in fifty ended in another state."}, "notes": ["A learned potential took the relaxation's first steps, and DFT finished it. No distortion of lower symmetry was looked for, except any that an order of spins or orbitals brings, so the crystal may be unstable against one.", "The values with spin–orbit coupling rest on a further run, with no atom moved. All the others leave it out. In our tests on six compounds, our DFT code and VASP differed by 0.01 eV per atom on average in the coupling's effect on the formation energy.", "The hull is built from a list of measured and predicted phases of these elements, in the same method. Most of those were relaxed by a learned potential and then loosely by DFT, which in a few left the potential's cell as it was.", "In our tests the cohesive energies of 22 transition metals missed by 0.4 eV per atom on average, and a compound carries its elements' errors in proportion.", "The states at the Fermi level are averaged over about 0.1 eV.", "A label such as Pt1 counts that element's sites, in the structure's order.", "The formation energy is relative to double hcp La, fcc Pt, hcp Zn and tetragonal In.", "Our list of phases has no other structure of this formula, so none was compared."], "values": {"formation_energy_eV_per_atom": -0.785, "energy_above_hull_meV_per_atom": 64, "cohesive_energy_eV_per_atom": 4.1, "band_gap_eV": 0.0, "states_at_fermi_level_per_eV_per_atom": 0.55, "unenhanced_sommerfeld_coefficient_mJ_per_K2_per_mol_of_atoms": 1.31, "density_g_per_cm3": 10.32, "volume_Å3_per_atom": 19.95, "magnetic_order": "none", "formation_energy_with_spin_orbit_eV_per_atom": -0.768, "band_gap_with_spin_orbit_eV": 0.0, "states_at_fermi_level_with_spin_orbit_per_eV_per_atom": 0.54, "dimensions_of_bonding": 3, "is_polar": false, "nearest_neighbours_Å": {"Pt–Zn": 2.54, "Zn–In": 2.65, "La–Pt": 3.19}, "neighbours": {"La": "6 Pt (4 at 3.19 and 2 at 3.64 Å), 8 Zn (4 at 3.25 and 4 at 3.43 Å) and 2 In at 3.64 Å", "Pt1": "4 Zn at 2.65 Å, 4 In at 2.96 Å and 4 La at 3.64 Å", "Pt2": "5 Zn (1 at 2.54 and 4 at 2.59 Å) and 4 La at 3.19 Å", "Zn1 and Zn2": "4 Pt at 2.59 Å, 4 Zn at 2.96 Å and 4 La at 3.43 Å [distorted cuboctahedron]", "Zn3": "3 Pt (1 at 2.54 and 2 at 2.65 Å), 2 In at 2.65 Å and 4 La at 3.25 Å", "In": "4 Zn at 2.65 Å, 4 Pt at 2.96 Å and 4 La at 3.64 Å"}, "lowest_mixture_of_other_formulas": [{"formula": "LaPt2Zn4", "space_group": "P4_2/mnm", "share_of_atoms": 0.7, "formation_energy_eV_per_atom": -0.74, "structure_is_from": "Alexandria"}, {"formula": "LaPtIn", "space_group": "P-62m", "share_of_atoms": 0.3, "formation_energy_eV_per_atom": -1.104, "structure_is_from": "the Materials Project"}], "energy_above_that_mixture_meV_per_atom": 64}, "structure": {"cell": {"a": 4.183, "c": 11.4}, "sites": [["La", "2g", 0, 0.5, 0.2611], ["Pt", "1a", 0, 0, 0], ["Pt", "2g", 0, 0.5, 0.6342], ["Zn", "1c", 0.5, 0.5, 0.5], ["Zn", "1d", 0, 0, 0.5], ["Zn", "2g", 0, 0.5, 0.8574], ["In", "1b", 0.5, 0.5, 0]], "relaxed_in": "r²SCAN", "before_relaxation": {"source": "a calculated one from the Alexandria database", "space_group": "P-4m2", "cell": {"a": 4.166, "c": 11.751}, "sites": [["La", "2g", 0, 0.5, 0.2645], ["Pt", "1a", 0, 0, 0], ["Pt", "2g", 0, 0.5, 0.638], ["Zn", "1c", 0.5, 0.5, 0.5], ["Zn", "1d", 0, 0, 0.5], ["Zn", "2g", 0, 0.5, 0.8561], ["In", "1b", 0.5, 0.5, 0]]}}, "notes_on_the_results": {"notes": ["No lower state came from starting with parallel or opposed spins."]}, "run_times": {"relaxation_and_ground_state": ["The learned potential PET-MAD, first guess at the structure, which DFT may not use (10 atoms): 13 s on 4 vCPUs (AMD EPYC).", "Our DFT code, r²SCAN single point, 9 runs (10 atoms): from 14 s (196 k-points, light settings) to 39 s (243 k-points, spin-polarised, light settings) on 4 vCPUs, summing to 3.8 min.", "Our DFT code, r²SCAN single point, 4 runs (20 atoms, spin-polarised, light settings): from 17 s (98 k-points) to 30 s (108 k-points) on 16 vCPUs (AMD EPYC), summing to 93 s.", "Our DFT code, r²SCAN relaxation (10 atoms, 196 k-points, 5 steps): 13 s on 16 vCPUs (AMD EPYC).", "Our DFT code, r²SCAN single point with band energies (10 atoms, 256 k-points, bands at 121 k-points): 14 s on 16 vCPUs (AMD EPYC).", "Our DFT code, r²SCAN single point with density of states (10 atoms, 147 k-points, 1,176-point k-mesh for the density of states): 13 s on 16 vCPUs (AMD EPYC).", "Our DFT code, r²SCAN+SOC single point with density of states (10 atoms, 147 k-points, 1,176-point k-mesh for the density of states): 44 s on 16 vCPUs (AMD EPYC).", "Together these used 63 vCPU-minutes."]}}